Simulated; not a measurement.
{"formula": "Mg2Si", "space_group": "Fm-3m", "property": "the electronic permittivity and Born charges in a chosen functional, on the same structure", "method": {"name": "the electrons' response, starting from the crystal as relaxed in r²SCAN", "program": "our DFT code", "settings": {"functional": "hse06"}, "run_in": "HSE06", "as_run": ["Our DFT code calculated the response to a field by perturbation theory in HSE06, on the structure from r²SCAN."], "by_quantity": ["birefringence: HSE06, on the structure from r²SCAN, of the electrons alone, at long wavelengths; in size", "electronic permittivity: HSE06, on the structure from r²SCAN", "refractive index: HSE06, on the structure from r²SCAN, of the electrons alone, at long wavelengths"], "in_general": "Perturbation theory in the chosen functional, with no U, gives the electrons' response to a uniform field, with local fields and exchange and correlation. The structure and magnetic order stay the ground state's, so a difference between functionals is the electrons' alone. Against about 20 crystals' measurements, the mean permittivity in PBEsol was typically 10% high, in r²SCAN 4% high and in HSE06 2% off, more at narrow gaps. Our DFT code, or in a repeat VASP, gives the permittivity and the Born charges, and our own scripts impose the crystal's symmetry and the charges' sum rule, and take square roots for the indices."}, "notes": ["Our DFT code calculated the response to a field by perturbation theory in HSE06, on the structure from r²SCAN."], "values": {"electronic_permittivity_in_HSE06": 12.88, "refractive_index_in_HSE06": 3.589, "birefringence_in_HSE06": 0}, "structure": {"cell": {"a": 6.338}, "sites": [["Mg", "8c", 0.25, 0.25, 0.25], ["Si", "4a", 0, 0, 0]], "relaxed_in": "r²SCAN", "starting_structure": "a measured one from the Crystallography Open Database"}, "notes_on_the_results": {"notes": ["Electronic permittivity ε∞, with the ions held: 12.88. Well below the gap and above the vibrations, the mean gives a refractive index of 3.589.", "Born charges in e, as means over directions: Mg +1.85, Si −3.70."]}, "run_times": {"this_calculation": ["Our DFT code, HSE06 single point (3 atoms, 4×4×4 k-mesh): 3 s on 16 vCPUs (Intel Xeon).", "Our DFT code, HSE06 DFPT permittivity and Born charges with their ground state (3 atoms, 4×4×4 k-mesh, 8×8×8 k-mesh for the field's response in a reduced basis, 3×3×3 k-mesh for the exact exchange in that response): 30 s on 16 vCPUs (Intel Xeon).", "Together these used 8.8 vCPU-minutes."]}}